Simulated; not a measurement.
{"formula": "YPd2F11", "space_group": "I4/mcm", "property": "refractive index and optical absorption", "method": {"name": "r²SCAN by independent particles, moved to HSE06's gap, without excitons, local fields, phonons or spin–orbit coupling", "program": "dft", "known_error": "In our tests on 54 crystals with direct gaps over 1.2 eV, it missed the refractive index measured below the gap by 3% on average, while Abbe numbers were about a quarter too high, and absorption near the edge was often only half the measured."}, "notes": ["If this gap lies between the filled and the empty d levels of Pd, excitations within that shell can absorb light far below it.", "The onsets share the error of HSE06's gap. We have no test on such crystals, and in our tests on nine compounds of Pd, Pt or Ir without moments, none an oxide, fluoride or chloride, HSE06 missed the measured gap by 0.3 eV on average, either way.", "Coordinates of k are in the reciprocal axes of the conventional cell.", "The remaining notes are on the crystal's structure and ground state.", "In our tests on compounds of Rh, Ir, Pd, Pt or Au with oxygen or a halogen, the gap in r²SCAN was typically 30 to 50% narrower than HSE06's, which may itself be too wide."], "caution": "Some of these results are doubtful; see the notes after them.", "structure": {"cell": {"a": 8.67, "c": 10.155}, "sites": [["Y", "4a", 0, 0, 0.25], ["Pd", "8h", 0.1661, 0.6661, 0], ["F", "4d", 0, 0.5, 0], ["F", "8h", 0.3153, 0.8153, 0], ["F", "32m", 0.0613, 0.2172, 0.3661]], "relaxed_in": "r²SCAN", "starting_structure": "a calculated one from the Alexandria database"}, "values": {"refractive_index_at_long_wavelengths": 1.79, "electronic_permittivity": 3.22, "refractive_index_at_589_nm": 1.85, "refractive_index_at_589_nm_by_polarisation": {"across c": 1.89, "along c": 1.77}, "birefringence_at_long_wavelengths": 0.096, "birefringence_at_589_nm": 0.123, "abbe_number": 17, "onset_of_direct_absorption_at_1_per_μm_eV": 3.62, "onset_above_band_gap_eV": 0.25, "onset_of_direct_absorption_at_10_per_μm_eV": 3.73, "direct_absorption_at_589_nm_per_μm": 0, "efficiency_of_an_ideal_solar_cell_0.5_μm_thick_by_direct_absorption_percent": 0.8}, "ground_state": {"method": "r²SCAN", "program": "dft", "energy_above_hull_meV_per_atom": 52, "magnetic_order": "none"}, "notes_on_the_results": {"notes": ["Every transition is moved up by 1.74 eV, which makes the least direct gap 3.41 eV, as in HSE06. The band gap in HSE06 is 3.37 eV, and without phonons nothing is absorbed between the two.", "The transition across r²SCAN's least direct gap, at the zone-boundary point k = (0, 0, 1), is forbidden or nearly so: its Kane energy 2|p|²/m is under 0.01 eV. The first transition at that point whose mean Kane energy is 1 eV or more lies 1.56 eV higher.", "Some polarisation reaches 1 per μm at 3.62 eV, and at 3.76 eV all of them do, a spread of 0.14 eV. By axis, it is first reached at 3.62 eV across c and 3.76 eV along c.", "Up to 10 eV, the mean ε₂, smoothed by 0.1 eV, has 5 peaks, of which the lowest in energy and the most prominent are 1.9 at 3.8 eV, 5.0 at 5.2 eV, 2.4 at 6.1 eV and 7.1 at 7.6 eV.", "The shift exceeds the gap that it corrects, so the strength of the absorption near the edge is uncertain."]}, "run_times": {"this_property": ["HSE06 single point with band energies (28 atoms, 3×3×3 k-mesh, bands at 5 k-points): 33 s on 16 vCPUs (AMD EPYC).", "r²SCAN single point with independent-particle optics (28 atoms, 75 k-points, 237 bands, k·p interpolation between the k-points): 1.9 min on 4 vCPUs (AMD EPYC).", "r²SCAN single point with independent-particle optics (28 atoms, 75 k-points, 1 k-point for the optics, 70 empty bands): 34 s on 4 vCPUs (AMD EPYC).", "Together these used 19 vCPU-minutes."]}}